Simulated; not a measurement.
{"formula": "Ti4TaCo5", "space_group": "P4/mmm", "property": "plasma frequency and Fermi velocity", "method": {"name": "r²SCAN", "program": "The DFT code and BoltzTraP2 26.3.1", "known_error": "In our tests on 28 metals, its plasma frequencies missed the measured ones by 13% in the median and were mostly too high, most of all in the magnets Fe and FeSn, at 1.7 and 2.6 times the measured."}, "notes": ["BoltzTraP2 interpolated the bands from 2480 irreducible k-points. The sums over the Fermi surface are at 300 K, without spin–orbit coupling. The plasma frequency is Drude's, unscreened. All electrons are taken to have one mean free path λ, which isn't calculated. Correlations that make electrons heavier are left out.", "These are the figures of the magnetic order that is given, and can change much with that order.", "The remaining notes are on the crystal's structure and ground state.", "r²SCAN puts the magnetic metals Cr, Fe and Co too low in energy beside many of their compounds, so one that has been made can seem unstable, most of all where that element is among its competing phases.", "r²SCAN can give a metal moments that are too large, or that the real one lacks, and can choose the wrong order."], "structure": {"cell": {"a": 3.005, "c": 15.039}, "sites": [["Ti", "2g", 0, 0, 0.2033], ["Ti", "2g", 0, 0, 0.401], ["Ta", "1a", 0, 0, 0], ["Co", "1d", 0.5, 0.5, 0.5], ["Co", "2h", 0.5, 0.5, 0.1052], ["Co", "2h", 0.5, 0.5, 0.3022]], "relaxed_in": "r²SCAN", "starting_structure": "a calculated one from the Alexandria database"}, "values": {"plasma_frequency_eV": 3.85, "rms_fermi_velocity_1e5_m_per_s": 3.55, "resistivity_times_mean_free_path_1e-16_ohm_m2": 13.5, "lowest_plasma_frequency_eV": 3.27, "highest_plasma_frequency_eV": 4.11, "resistivity_times_mean_free_path_along_best_axis_1e-16_ohm_m2": 11.8, "resistivity_times_mean_free_path_along_worst_axis_1e-16_ohm_m2": 18.8, "spin_polarisation_of_current_percent": 38}, "ground_state": {"method": "r²SCAN", "program": "dft", "energy_above_hull_meV_per_atom": 4, "magnetic_order": "ferromagnetic"}, "notes_on_the_results": {"notes": ["The plasma frequency is 4.11 eV in the ab plane and 3.27 along c, with a root mean square of 3.85.", "The resistivity times λ is 11.8 × 10⁻¹⁶ Ω m² in the ab plane and 18.8 along c, with a harmonic mean of 13.5.", "The mean plasma frequency is 3.19 eV for the majority spin and 2.15 eV for the minority spin, which add in squares. In these sums the two spins have 0.51 and 0.10 states per eV and atom, with root-mean-square velocities of 3.21 and 4.94 × 10⁵ m/s. With one relaxation time, the current's spin polarisation is 38%, in favour of the majority spin."]}, "run_times": {"this_property": ["r²SCAN single point with band energies, 14 runs (10 atoms, 676 k-points, spin-polarised): from 15 s (bands at 70 k-points) to 35 s (bands at 320 k-points) on 16 vCPUs (AMD EPYC), summing to 6.3 min.", "BoltzTraP2, band interpolation and Boltzmann transport, 5 runs (10 atoms): from 7 s (17 bands, 156 irreducible k-points) to 49 s (17 bands, 2,480 irreducible k-points) on 4 vCPUs (AMD EPYC), summing to 96 s.", "Together these used 1.8 vCPU-hours."]}}